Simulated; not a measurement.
{"formula": "KTl(SH)2", "space_group": "I4/m", "property": "effective masses", "method": {"name": "r²SCAN without spin–orbit coupling or phonons, as the bare bands' conductivity masses, averaged over each edge's carriers at 300 K", "program": "The DFT code and BoltzTraP2 26.3.1", "known_error": "Without spin–orbit coupling, masses in compounds of Tl, Pb, Bi, Po or At can be far off, and in our tests on two lead chalcogenides were about four times the measured ones or more."}, "notes": ["A carrier's mass is the harmonic mean over directions.", "The distance to the next band is the least at one k-point, among the states within 0.1 eV of the edge.", "Spin–orbit coupling on its heavy atoms can change the masses markedly.", "Coordinates of k are in the reciprocal axes of the conventional cell.", "The remaining notes are on the crystal's structure and ground state.", "The gap in r²SCAN is typically 20 to 30% too narrow, by our tests.", "With spin–orbit coupling a gap in r²SCAN is usually too narrow, so it needn't be nearer the real one than the gap without."], "values": {"electron_mass_mₑ": 0.32, "electron_masses_by_direction_mₑ": {"in the ab plane": 0.37, "along c": 0.26}, "electron_density_of_states_mass_mₑ": 0.32, "effective_density_of_conduction_states_at_300_K_per_cm3": 4.5e+18, "conduction_bottom_at": "zone-boundary point k = (0, 0, 1)", "distance_to_the_next_conduction_band_eV": 0.75, "hole_mass_mₑ": 0.84, "hole_masses_by_direction_mₑ": {"in the ab plane": 0.77, "along c": 1.0}, "hole_density_of_states_mass_mₑ": 1.0, "effective_density_of_valence_states_at_300_K_per_cm3": 2.5e+19, "valence_top_at": "zone-boundary point k = (0, 0, 1)", "distance_to_the_next_valence_band_eV": 0.06}, "structure": {"cell": {"a": 7.62, "c": 8.756}, "sites": [["K", "4d", 0, 0.5, 0.25], ["Tl", "4e", 0, 0, 0.2121], ["H", "8h", 0.2552, 0.3849, 0], ["S", "8h", 0.2075, 0.7346, 0]], "relaxed_in": "r²SCAN", "starting_structure": "a calculated one, made by putting other elements into a structure from the Materials Project or the Crystallography Open Database and relaxing it with the learned potential PET-OMat"}, "ground_state": {"method": "r²SCAN", "program": "dft", "energy_above_hull_meV_per_atom": 10, "magnetic_order": "none"}, "run_times": {"this_property": ["r²SCAN single point with band energies, 3 runs (12 atoms, 45 k-points): from 5 s (bands at 1 k-point) to 12 s (bands at 67 k-points) on 4 vCPUs (AMD EPYC), summing to 26 s.", "r²SCAN single point with band energies, 4 runs (12 atoms, 45 k-points): from 8 s (bands at 173 k-points) to 9 s (bands at 320 k-points) on 16 vCPUs (AMD EPYC), summing to 35 s.", "BoltzTraP2, band interpolation and Boltzmann transport (12 atoms, 3 bands, 503 irreducible k-points): 17 s on 4 vCPUs (Intel Xeon).", "Together these used 12 vCPU-minutes."]}}